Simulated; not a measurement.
{"formula": "SrPd2SnAs", "space_group": "P4/nmm", "property": "orbital make-up of the electronic states", "method": {"name": "r²SCAN, with Löwdin's projections of the states", "program": "our DFT code", "known_error": "In our tests on 61 crystals, our DFT code and VASP agreed within 0.05 eV on a centre and 1 point on a share nine times in ten, but another choice of orbitals often changes a share by 10 to 60% of itself, and typically moves a centre by 0.1 eV, or by 0.3 for an early metal's d and 0.7 for a metal's p."}, "notes": ["Our DFT code projects the states on free atoms' orbitals, made orthogonal by Löwdin's method, and our own script averages over energy, so counts and shares are approximate.", "A shell's centre is the mean energy of the middle 80% of its filled states, over all its element's atoms, and its marks are the means around their 10% and 90% points. Its count includes its share of the bonds, so a formally empty shell has one too.", "Energies are from the Fermi level, and states are counted down to −12 eV, or −17 for Sn 5s, Sn 5p, As 4s and As 4p. A shell may have gaps between its marks, so its centre is a mean and needn't be a level. Weight in a distant band can pull a mark far out, and the centre too.", "Densities of states are of both spins, and are converged to about 5%, except beside narrow peaks and in dips. Those at the Fermi level are averaged over about 0.1 eV, so beside a steep edge they take in its tail.", "The rest of the states lies in shells that aren't named, such as most elements' outer s, or in no orbital, as between the atoms. Most metals' empty p shells aren't projected on, so their neighbours' counts and shares take in part of that weight.", "The empty d shell of Sr is projected on for the shares, and not for the counts.", "The d shell of Sr is wide enough to take in part of the neighbours' states, so its weight at the Fermi level can be too high.", "These states are calculated without spin–orbit coupling, which would split Sn 5p."], "structure": {"origin_choice": 2, "cell": {"a": 4.668, "c": 10.055}, "sites": [["Sr", "2c", 0.25, 0.25, 0.2666], ["Pd", "2a", 0.75, 0.25, 0], ["Pd", "2c", 0.25, 0.25, 0.6045], ["Sn", "2c", 0.25, 0.25, 0.8729], ["As", "2b", 0.75, 0.25, 0.5]], "relaxed_in": "r²SCAN", "starting_structure": "a calculated one from the Open Quantum Materials Database"}, "values": {"filled_shells": {"Pd 4d": {"electrons_per_atom": 9.3, "centre_eV": -3.33, "lower_mark_eV": -4.8, "upper_mark_eV": -1.9}, "Sn 5s": {"electrons_per_atom": 1.5, "centre_eV": -7.56, "lower_mark_eV": -8.7, "upper_mark_eV": -2.1}, "Sn 5p": {"electrons_per_atom": 3.0, "centre_eV": -2.69, "lower_mark_eV": -4.6, "upper_mark_eV": -0.4}, "As 4s": {"electrons_per_atom": 1.7, "centre_eV": -11.09, "lower_mark_eV": -12.3, "upper_mark_eV": -4.7}, "As 4p": {"electrons_per_atom": 3.8, "centre_eV": -3.34, "lower_mark_eV": -5.7, "upper_mark_eV": -0.7}}, "states_at_the_fermi_level_per_eV_per_atom": 0.47, "mean_states_per_eV_per_atom_in_ranges_from_the_fermi_level": {"−1.5 to 0 eV": 0.52, "−0.3 to 0 eV": 0.47, "0 to 0.3 eV": 0.46, "0 to 1.5 eV": 0.39}, "shares_at_the_fermi_level_percent": {"Sn 5p": 28, "Pd 4d": 26, "As 4p": 20, "Sr 4d": 15, "As 4s": 3, "Sn 5s": 2, "the rest": 7}, "states_at_the_fermi_level_per_eV_per_atom_of_its_element": {"Sr 4d": 0.34, "Pd 4d": 0.3, "Sn 5s": 0.054, "Sn 5p": 0.65, "As 4s": 0.063, "As 4p": 0.46}}, "ground_state": {"method": "r²SCAN", "program": "our DFT code", "energy_above_hull_meV_per_atom": 70, "magnetic_order": "none"}, "notes_on_the_results": {"notes": ["Within 1.5 eV of the Fermi level the density of states, per eV and atom and averaged over about 0.1 eV, is highest (0.62) at −1.20 eV. Within 1.5 eV of the Fermi level it is lowest (0.29) at +0.85 eV."]}, "run_times": {"this_property": ["Our DFT code, r²SCAN single point with density of states, 2 runs (10 atoms, 256 k-points, 1,372-point k-mesh for the density of states): 27 to 56 s each on 16 vCPUs (Intel Xeon).", "Of these, the runs added for the analysis of the shells (methods run: r²SCAN) used 15 vCPU-minutes.", "Of these, the runs added for the analysis of the Fermi level (methods run: r²SCAN) used 7.2 vCPU-minutes.", "A calculation may also rest on runs that weren't added for it."]}}